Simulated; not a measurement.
{"formula": "CrTe2I", "space_group": "C2/m", "property": "effective masses", "method": {"name": "r²SCAN+rVV10 without spin–orbit coupling or phonons, as the bare bands' conductivity masses, averaged over each edge's carriers at 300 K", "program": "The DFT code and BoltzTraP2 26.3.1", "known_error": "We have no test on magnets, whose masses depend strongly on the functional."}, "notes": ["The layers lie in the bc plane.", "A carrier's mass is the harmonic mean over directions.", "The distance to the next band is the least at one k-point, among the states within 0.1 eV of the edge.", "Spin–orbit coupling on its heavy atoms can change the masses markedly.", "The moments are held in their order, which a real crystal may have lost at 300 K. Another order, even of nearly the same energy, can halve or double a heavy mass.", "The remaining notes are on the crystal's structure and ground state.", "The ground state's two gaps alone don't show whether spin–orbit coupling has inverted the bands.", "Without a U, the gap in r²SCAN+rVV10 of a compound with moments on an open d shell can be several times too narrow.", "With spin–orbit coupling a gap in r²SCAN+rVV10 is usually too narrow, unless the bands are inverted, so it needn't be nearer the real one than the gap without.", "r²SCAN+rVV10 can choose the wrong magnetic order, or give one to a crystal that really has none."], "caution": "Some of these results are doubtful; see the notes after them.", "values": {"electron_mass_mₑ": 1.1, "electron_masses_by_direction_mₑ": {"along b": 0.63, "at 15° from a": 1.2, "at 15° from the normal to the ab plane": 3.9}, "electron_mass_within_layers_mₑ": 1.0, "electron_density_of_states_mass_mₑ": 4.2, "effective_density_of_conduction_states_at_300_K_per_cm3": 2.2e+20, "distance_to_the_next_conduction_band_of_its_spin_eV": 0.02, "hole_mass_mₑ": 0.44, "hole_masses_by_direction_mₑ": {"at 10° from [10−1]": 0.27, "along b": 0.63, "at 21° from the normal to the ab plane": 0.65}, "hole_mass_within_layers_mₑ": 0.53, "hole_density_of_states_mass_mₑ": 0.45, "effective_density_of_valence_states_at_300_K_per_cm3": 7.5e+18, "distance_to_the_next_valence_band_of_its_spin_eV": 0.25}, "structure": {"cell": {"a": 13.659, "b": 3.951, "c": 9.454, "beta": 101.2}, "sites": [["Cr", "4i", 0.194, 0, 0.3288], ["Te", "4i", 0.1701, 0, 0.6047], ["Te", "4i", 0.1836, 0, 0.0325], ["I", "4i", 0.4514, 0, 0.7578]], "relaxed_in": "r²SCAN+rVV10", "starting_structure": "a calculated one from the Open Quantum Materials Database"}, "ground_state": {"method": "r²SCAN+rVV10", "program": "dft", "energy_above_hull_meV_per_atom": 22, "magnetic_order": "antiferromagnetic"}, "notes_on_the_results": {"notes": ["The real crystal may be a metal, without these band edges.", "The magnetic cell is twice as large as the crystal's primitive cell. That folds the bands, so the next band can be the same one, brought from another wavevector."]}, "run_times": {"this_property": ["r²SCAN+rVV10 single point with band energies, 7 runs (16 atoms, 90 k-points, spin-polarised): from 20 s (bands at 1 k-point) to 3.2 min (bands at 320 k-points) on 16 vCPUs, summing to 12 min.", "BoltzTraP2, band interpolation and Boltzmann transport (16 atoms, 14 bands, 663 irreducible k-points): 45 s on 4 vCPUs (AMD EPYC).", "Together these used 3.2 vCPU-hours."]}}